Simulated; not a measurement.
{"formula": "SrLaAl3O7", "space_group": "Cmm2", "property": "band gap", "method": {"name": "HSE06, without phonons or spin–orbit coupling, but for the values that name the coupling", "program": "dft"}, "notes": ["Coordinates of k are in the reciprocal axes of the conventional cell."], "structure": {"cell": {"a": 11.126, "b": 11.202, "c": 5.23}, "sites": [["Sr", "4d", 0.161, 0, 0], ["La", "4e", 0, 0.3363, 0.0176], ["Al", "4c", 0.25, 0.25, 0.5092], ["Al", "4d", 0.357, 0, 0.547], ["Al", "4e", 0, 0.1431, 0.4715], ["O", "2a", 0, 0, 0.3463], ["O", "2b", 0, 0.5, 0.6904], ["O", "4d", 0.3664, 0, 0.215], ["O", "4e", 0, 0.1496, 0.8021], ["O", "8f", 0.1238, 0.2134, 0.3189], ["O", "8f", 0.2082, 0.3742, 0.6951]], "relaxed_in": "r²SCAN", "starting_structure": "a calculated one from the Materials Project"}, "values": {"band_gap_eV": 6.1, "gap_type": "indirect", "valence_top_at": "zone-boundary point k = (0, 1, 0.5)", "conduction_bottom_at": "Γ", "least_direct_gap_eV": 6.27, "least_direct_gap_at": "Γ", "band_gap_with_spin_orbit_eV": 6.09}, "ground_state": {"method": "r²SCAN", "program": "dft", "energy_above_hull_meV_per_atom": 2, "band_gap_eV": 5.1, "magnetic_order": "none"}, "notes_on_the_results": {"notes": ["The gap with spin–orbit coupling is HSE06's, less the 0.01 eV that the coupling takes from the gap in r²SCAN on this structure."], "on_the_method": {"known_error": "In our tests on 19 crystals other than halides to which it gave over 6 eV, HSE06 missed the measured gap, mostly an edge of absorption, by 0.65 eV on average, and was usually too narrow."}}, "run_times": {"this_property": ["HSE06 single point (24 atoms, 16 k-points): 10 s on 16 vCPUs (AMD EPYC).", "r²SCAN+SOC single point with band energies (24 atoms, 24 k-points, with a search for the band edges over many further k-points): 70 s on 16 vCPUs (AMD EPYC).", "Together these used 21 vCPU-minutes.", "Of these, the runs added for a study of the band edges with spin–orbit coupling (methods run: r²SCAN+SOC) used 19 vCPU-minutes.", "A calculation may also rest on runs that weren't added for it."]}}